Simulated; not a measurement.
{"formula": "SrZrO3", "space_group": "Cmcm", "property": "Seebeck coefficient against doping and temperature", "of": {"carriers": "holes"}, "method": {"name": "Boltzmann equation at a constant relaxation time, on r²SCAN's bands with spin–orbit coupling", "program": "The DFT code and BoltzTraP2 26.3.1", "known_error": "In our only tests with gaps over 1 eV in r²SCAN, on three oxides and TiCoSb, whose gaps reach 2.2 eV, it fell short of all 14 measured coefficients, typically by a third. Our checks add no k-points between the lines that a note describes, so a value can occasionally be off by several times what they show, above all where many bands cross near an edge, as in a supercell."}, "notes": ["Each mass is that of one parabolic band with as many holes and the same conductivity or Seebeck coefficient.", "The values without an axis are for grains of all orientations side by side.", "While one sign of carrier conducts, the coefficient depends on how the relaxation time changes with energy, and not on its length. The second set of values has scattering in proportion to the density of states, which in doped crystals missed measurements by more, nearly always falling short, and sometimes had the wrong sign.", "Doping only moves the Fermi level in the static crystal's bands, which is crude at 10²¹ per cm³. Phonon drag and polarons are left out, and whether the crystal can be so doped or so heated isn't calculated.", "The remaining notes are on the crystal's structure and ground state.", "A real form can lie above another if it is made at high pressure or temperature. DFT can also misrank two forms, as r²SCAN puts rutile above anatase, and hcp Co above bcc.", "The gap in r²SCAN is typically 20 to 30% too narrow, by our tests."], "caution": "Some of these results are doubtful; see the notes after them.", "structure": {"cell": {"a": 8.176, "b": 8.267, "c": 8.24}, "sites": [["Sr", "4c", 0, 0.0063, 0.25], ["Sr", "4c", 0, 0.5116, 0.25], ["Zr", "8d", 0.25, 0.25, 0], ["O", "8e", 0.2088, 0, 0], ["O", "8f", 0, 0.2882, 0.0443], ["O", "8g", 0.2036, 0.7453, 0.25]], "relaxed_in": "r²SCAN", "starting_structure": "a calculated one from the Materials Project"}, "values": {"net_doping_per_cm3": [1e+18, 1e+19, 1e+20, 1e+21], "seebeck_coefficient_microvolt_per_K": {"300 K": [694, 496, 302, 143], "600 K": [817, 619, 422, 236], "900 K": [878, 680, 482, 288]}, "seebeck_coefficient_with_scattering_by_density_of_states_microvolt_per_K": {"300 K": [622, 424, 229, 64], "600 K": [729, 531, 334, 152], "900 K": [801, 603, 405, 216]}, "seebeck_coefficient_by_axis_microvolt_per_K": {"a": {"300 K": [null, null, null, null], "600 K": [913, 714, 516, 316], "900 K": [940, 742, 543, 344]}, "b": {"300 K": [695, 497, 303, 136], "600 K": [803, 604, 407, 219], "900 K": [859, 661, 463, 269]}, "c": {"300 K": [680, 482, 287, 125], "600 K": [800, 601, 405, 220], "900 K": [865, 666, 469, 276]}}, "conductivity_over_relaxation_time_1e18_per_ohm_m_s": {"300 K": [0.011, 0.11, 1.1, 9.2], "600 K": [0.0083, 0.083, 0.82, 7.7], "900 K": [0.0069, 0.069, 0.69, 6.6]}, "conductivity_over_relaxation_time_by_axis_1e18_per_ohm_m_s": {"a": {"300 K": [null, null, null, null], "600 K": [0.0036, 0.036, 0.36, 4.0], "900 K": [0.0043, 0.043, 0.43, 4.5]}, "b": {"300 K": [0.016, 0.16, 1.5, 14], "600 K": [0.011, 0.11, 1.1, 10], "900 K": [0.0086, 0.086, 0.86, 8.2]}, "c": {"300 K": [0.015, 0.15, 1.5, 12], "600 K": [0.01, 0.1, 0.99, 8.9], "900 K": [0.0077, 0.077, 0.77, 7.3]}}, "fermi_level_below_the_valence_band_top_eV": {"300 K": [-0.14, -0.08, -0.02, 0.06], "600 K": [-0.36, -0.24, -0.12, 0.01], "900 K": [-0.6, -0.42, -0.24, -0.05]}, "conductivity_mass_in_electron_masses": {"300 K": [2.6, 2.6, 2.6, 3.0], "600 K": [3.4, 3.4, 3.4, 3.6], "900 K": [4.1, 4.1, 4.1, 4.2]}, "seebeck_mass_in_electron_masses": {"300 K": [4.7, 4.7, 4.8, 5.7], "600 K": [6.1, 6.2, 6.2, 6.5], "900 K": [6.6, 6.6, 6.6, 6.7]}, "highest_power_factor_over_relaxation_time_1e10_W_per_m_K2_s": {"300 K": 19, "600 K": 43, "900 K": 55}, "doping_at_that_power_factor_per_cm3": {"300 K": 1e+21, "600 K": 1e+21, "900 K": 1e+21}, "seebeck_coefficient_at_that_power_factor_microvolt_per_K": {"300 K": 143, "600 K": 236, "900 K": 288}, "gap_of_these_bands_eV": 4.09}, "ground_state": {"method": "r²SCAN", "program": "dft", "energy_above_hull_meV_per_atom": 7, "magnetic_order": "none"}, "notes_on_the_results": {"notes": ["The bands have a gap of 4.09 eV, against a gap of 4.10 eV without spin–orbit coupling.", "Within 0.3 eV of their top, the valence bands have maxima at Γ (one valley), at a point near k = (0.04, 0.15, 0) (one valley, 0.09 eV lower), at a point near k = (0.83, 0, 0.1) (one valley, 0.10 eV lower), at the zone-boundary point k = (0, 0, 0.5) (one valley, 0.14 eV lower) and further off at other points. Here k is in the reciprocal axes of the conventional cell. Valleys with a barrier of under 15 meV between them count as one. Where two bands cross, the interpolation can make the crossing look like a valley.", "The sums count the calculated bands' states within 1.2 eV of the band edges, with BoltzTraP2's limit on the Fermi function's argument (fd._FD_XMAX) set to 60. For the second set, our script finds the mean squared velocity at each energy in bins of 0.005 meV, on up to eight randomly shifted k-meshes.", "BoltzTraP2 interpolated the bands from 542 k-points that symmetry leaves distinct, and misses further points near the edges by about 1 meV. The crystal's lattice planes lie up to 8.2 Å apart, so each k-point near a band edge was put on a line of 12 across the zone, at right angles to those planes. As a check, the sums were repeated with lines of half as many, and with a Fourier series that is smoother from one line to the next, each time with other random shifts. That changes the given tables of Seebeck coefficients and conductivities by 4% or less, with a coefficient's size taken as at least 86 μV/K and at most 500. Any that it changes by over 5%, or doesn't give, is null, as is an axis's coefficient wherever its conductivity is. So is any mass or power factor that rests on one, or itself changes by over 10%, or whose best doping isn't settled.", "The highest power factor is sought among the dopings of 10¹⁷ to 10²¹ per cm³ that give the coefficient the carriers' own sign, and leave the Fermi level within 0.5 eV of the gap. At 300, 600 and 900 K it is still rising at one of those limits.", "The remaining notes are on the crystal's structure and ground state.", "The crystal lies 7 meV per atom above another structure of this formula, a measured one (COD 1528398) in space group Pnma."]}, "run_times": {"this_property": ["r²SCAN+SOC single point with band energies, 5 runs (20 atoms, 32 k-points): from 28 s (bands at 36 k-points) to 3.0 min (bands at 181 k-points) on 16 vCPUs, summing to 5.4 min.", "BoltzTraP2, band interpolation and Boltzmann transport, 3 runs (20 atoms, 22 bands): from 29 s (384 irreducible k-points) to 39 s (542 irreducible k-points) on 4 vCPUs (Intel Xeon), summing to 1.7 min.", "BoltzTraP2, band interpolation and search for valleys (20 atoms, 22 bands, 186 irreducible k-points): 3 s on 4 vCPUs (AMD EPYC).", "Together these used 93 vCPU-minutes."]}}